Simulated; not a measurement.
{"formula": "Nd2Cu2O5", "space_group": "Pbam", "property": "dielectric response", "method": {"name": "r²SCAN finite displacements for the vibrations and the Born charges, by forces and Berry phases, and HSE06 perturbation theory for the electronic permittivity, at 0 K, in its magnetic order", "program": "our DFT code", "known_error": "In our tests of this method on magnetic insulators in which HSE06 gave a value, most of them with a U, the electronic permittivity was typically 5% from the measured one (12 crystals, whose mean errors reached 10%), and the static one typically 7% (15, many measured at room temperature, whose mean errors reached 21%), but no tested crystal had 4f in the core."}, "notes": ["Perturbation theory here doesn't take r²SCAN with spin, so the electronic permittivity is HSE06's, on the same structure.", "The indices and the reflectance, at normal incidence, hold well below the gap and above the vibrations, and the polarisability is by Clausius and Mossotti's relation. A single permittivity is a mean over directions, and the single index and the reflectance follow from the mean electronic permittivity. The principal indices are listed lowest first, and the birefringence is their spread.", "Tensors have x along a and y in the plane of a and b, and a Born tensor is that of the atom at its site's listed position, with a row for each direction of the field. An element's sites are numbered in the structure's order.", "The listed frequencies are harmonic, at Γ and transverse, with each degenerate set given once. Stability away from Γ wasn't calculated.", "The remaining notes are on the crystal's structure and ground state.", "Nd is calculated as trivalent, with its 4f electrons held in the core, so their moment and levels are left out. Its PAW file is pslibrary's, regenerated with an added f projector that was set by agreement with VASP.", "r²SCAN can choose the wrong magnetic order, or give one to a crystal that really has none."], "caution": "Some of these results are doubtful; see the notes after them.", "structure": {"cell": {"a": 5.666, "b": 10.08, "c": 3.769}, "sites": [["Nd", "4g", 0.1505, 0.1491, 0], ["Cu", "4h", 0.1902, 0.4053, 0.5], ["O", "2b", 0, 0, 0.5], ["O", "4g", 0.2231, 0.3998, 0], ["O", "4h", 0.0857, 0.7067, 0.5]], "relaxed_in": "r²SCAN", "starting_structure": "a measured one from the Crystallography Open Database"}, "values": {"static_permittivity": 19.8, "electronic_permittivity": 5.24, "ionic_permittivity": 14.5, "refractive_index": 2.29, "principal_refractive_indices": [2.231, 2.28, 2.351], "birefringence": 0.12, "reflectance_below_the_gap": 0.153, "electronic_polarisability_Å3_per_formula_unit": 15.0, "static_permittivity_tensor": [[19.4, 0, 0], [0, 22.0, 0], [0, 0, 18.0]], "electronic_permittivity_tensor": [[5.2, 0, 0], [0, 4.98, 0], [0, 0, 5.53]], "born_charges_e": [{"site": "Nd", "mean": 4.16, "tensor": [[4.04, 1.26, 0], [0.12, 4.24, 0], [0, 0, 4.19]]}, {"site": "Cu", "mean": 1.71, "tensor": [[1.79, 0.35, 0], [0.55, 1.25, 0], [0, 0, 2.1]]}, {"site": "O1", "mean": -2.27, "tensor": [[-2.16, -0.59, 0], [0.37, -2.27, 0], [0, 0, -2.39]]}, {"site": "O2", "mean": -2.23, "tensor": [[-1.78, 0.26, 0], [0.02, -2.21, 0], [0, 0, -2.69]]}, {"site": "O3", "mean": -2.51, "tensor": [[-2.97, 0.29, 0], [-0.15, -2.15, 0], [0, 0, -2.4]]}], "infrared_active_frequencies_cm-1": [103, 138, 139, 155, 161, 179, 190, 215, 226, 267, 283, 323, 332, 338, 380, 388, 405, 453, 495, 541, 542, 675], "permittivity_that_each_adds": [0.0, 0.03, 0.82, 2.54, 2.35, 1.08, 0.64, 0.85, 0.53, 1.69, 0.37, 1.03, 0.14, 1.06, 0.52, 0.37, 0.01, 0.03, 0.03, 0.08, 0.1, 0.26], "other_optical_frequencies_cm-1": [66, 71, 76, 86, 125, 138, 143, 160, 160, 171, 191, 196, 210, 218, 225, 305, 310, 320, 321, 325, 358, 361, 381, 422, 478, 551, 668, 669, 675], "highest_polar_longitudinal_frequency_cm-1": 739}, "ground_state": {"method": "r²SCAN", "program": "our DFT code", "energy_above_hull_meV_per_atom": 31, "magnetic_order_without_4f_moments": "antiferromagnetic"}, "notes_on_the_results": {"notes": ["Of the 14.5 that the ions add to the mean permittivity, 2.54 comes from the vibration at 155 cm⁻¹ (kinetic energy 42% Cu, 40% Nd and 18% O), 2.35 from that at 161 cm⁻¹ (43% Cu, 41% Nd and 16% O) and 1.69 from that at 267 cm⁻¹ (77% O and 21% Cu). The lowest vibration that adds 0.1 or more is at 139 cm⁻¹ (47% Nd and 45% Cu), and adds 0.82. The polar vibrations' mean frequency, weighted by what each adds and taken over inverse squares, is 196 cm⁻¹.", "The lowest optical vibration's kinetic energy is 85% Nd, and the highest one's 86% O and 14% Cu.", "Where the gap without exact exchange is narrow or closed, as it is here, HSE06's electronic permittivity can be far off.", "Whether it has a gap depends on its magnetic state, since it is a metal in at least one other that was tried.", "The structure's symmetry forbids piezoelectricity.", "For comparison, the crystal was relaxed again and calculated wholly in PBEsol, with a U of 7 eV on Cu. Its volume there is 0.9% smaller. Its gap on the k-mesh is then 1.25 eV. That gives a mean electronic permittivity of 7.31 and a static one of 21.7, with the lowest vibration at 67 cm⁻¹. That relaxation, and any run in PBEsol with phonons or Berry phases, count in this record's times, but not in its values.", "The remaining notes are on the crystal's structure and ground state.", "Another structure of this formula, one from Alexandria in space group C2/m, lies 5 meV per atom below the crystal.", "Without a U, the gap in r²SCAN of a compound with moments on an open d shell can be several times too narrow."]}, "run_times": {"this_property": ["Our DFT code, r²SCAN finite-difference Γ-point phonons with their ground state (36 atoms, 48 k-points, spin-polarised): 78 min on 16 vCPUs (Intel Xeon).", "Our DFT code, r²SCAN single point with Berry-phase polarisation, 19 runs (36 atoms, 140 k-points, spin-polarised): 99 s to 7.0 min each on 16 vCPUs (Intel Xeon), summing to 83 min.", "Our DFT code, HSE06 single point (36 atoms, 24 k-points, spin-polarised): 24 min on 16 vCPUs (Intel Xeon).", "Our DFT code, HSE06 DFPT permittivity and Born charges with their ground state (36 atoms, 24 k-points, spin-polarised): 66 min on 32 vCPUs (Intel Xeon).", "Our DFT code, PBEsol+U single point, 2 runs (36 atoms, 24 k-points, spin-polarised): 42 to 52 s each on 4 vCPUs (AMD EPYC).", "Our DFT code, PBEsol+U single point (36 atoms, 90 k-points, spin-polarised): 34 s on 16 vCPUs (AMD EPYC).", "Our DFT code, PBEsol+U search for the lowest filling of the orbitals (36 atoms, 8 k-points, spin-polarised, light settings): 24 s on 4 vCPUs (AMD EPYC).", "Our DFT code, PBEsol+U relaxation (36 atoms, 24 k-points, spin-polarised, 8 steps): 1.9 min on 16 vCPUs (AMD EPYC).", "Our DFT code, PBEsol+U single point with band energies, 3 runs (36 atoms, 90 k-points, spin-polarised): from 36 s (bands at 24 k-points) to 63 s (bands at 57 k-points) on 16 vCPUs (AMD EPYC), summing to 2.4 min.", "Our DFT code, PBEsol+U DFPT Γ-point phonons, permittivity and Born charges with their ground state (36 atoms, 48 k-points, 192-point k-mesh for the field's response in a reduced basis, spin-polarised): 63 min on 32 vCPUs (Intel Xeon).", "Together these used 119 vCPU-hours."]}}